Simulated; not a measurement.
{"material": "amorphous Zr₀.₉Hf₀.₁O₂ on GaN", "family": "amorphous insulators on GaN and silicon carbide", "design": {"channel": "GaN", "host": "Zr", "guest": "Hf", "share": 0.1, "nitrogen": 0}, "what": "one periodic stack of amorphous Zr₀.₉Hf₀.₁O₂ and GaN(0001), with two interfaces", "formula": "Ga120Hf4Zr31H18N120O79", "method": "Quenched from the melt with the learned potential PET-MAD, and partly relaxed in r²SCAN with the channel's inner planes held. The barriers use this stack's line-up, HSE06 edges for the channel, and dielectric-dependent PBE0 edges for the vibrating glass. The channel is two mirrored halves, whose backs are capped with hydrogen and face each other across a gap.", "check_against_measurements": {"summary": "Barriers for holes were compared with 18 photoemission values from three groups, mostly of simple oxides on GaN. A change of insulator within one group's values was 0.63 eV off, against 1.03 eV for predicting no change, but among the metal oxides alone it was hardly better than predicting no change. Barriers for electrons failed the same check (1.6 eV off, no better than no change), and oxynitrides, the interface's own dipole and the other properties are unchecked.", "properties": {"barrier for holes": {"bar": "missed, with an error in a change of 0.63 eV, where 0.5 was allowed and predicting no change gives 1.03", "least_change_taken_as_resolved": "0.65 eV"}}, "failed": {"barrier for electrons": "an error in a change of 1.63 eV, against a bar of 0.50 and 1.60 for predicting no change"}}, "caveats": ["The hybrid's gaps of these glasses can miss those of real films by about 2 eV either way. Silica's is 9.9 eV against a measured 8.9 (Afanas'ev and Stesmans, 2000), and MgO's barriers on GaN are 2.3 eV for holes and 0.1 for electrons, against a measured 1.2 and 2.8 (Supardan and colleagues, 2019)."], "caution": "Some of these results are doubtful; see the notes after them.", "against_photoemission": "This very pair wasn't compared. In the check's ZrO₂ on GaN, the insulator's conduction edge over the channel's valence edge is 0.32 eV below one group's measured value, and the barrier for holes is 0.75 eV above one group's measured value. This design may miss by another amount.", "quench_ps": 13.8, "barriers_ev": {"electrons": 1.384, "holes": 1.037}, "r2scan_gap_at_one_k_point_ev": 2.263, "largest_force_left_ev_angstrom": 0.102, "structure_from_learned_potential": {"lattice_angstrom": [[9.567, 5.524, 0.0], [-9.567, 5.524, 0.0], [0.0, 0.0, 44.734]], "sites_fractional": [["Ga", 0.9934, 0.4935, 0.6257], ["Ga", 0.1577, 0.8276, 0.6268], ["Ga", 0.9973, 0.997, 0.6265], ["Ga", 0.1611, 0.3312, 0.6281], ["Ga", 0.3304, 0.6659, 0.6266], ["Ga", 0.3301, 0.1677, 0.6283], ["Ga", 0.4943, 0.498, 0.6275], ["Ga", 0.663, 0.8335, 0.6255], ["Ga", 0.4929, 0.996, 0.6287], ["Ga", 0.6631, 0.3294, 0.6287], ["Ga", 0.8262, 0.6656, 0.6259], ["Ga", 0.8285, 0.1601, 0.6283], ["N", 0.1617, 0.6619, 0.6128], ["N", 0.3262, 0.9979, 0.614], ["N", 0.1642, 0.1667, 0.6135], ["N", 0.3269, 0.4973, 0.613], ["N", 0.4956, 0.8337, 0.6124], ["N", 0.4978, 0.3332, 0.6135], ["N", 0.6591, 0.664, 0.6124], ["N", 0.8309, 0.9978, 0.6121], ["N", 0.6621, 0.1609, 0.6139], ["N", 0.8277, 0.4963, 0.6128], ["N", 0.9957, 0.8306, 0.6119], ["N", 0.9946, 0.3279, 0.6131], ["Ga", 0.1662, 0.666, 0.5691], ["Ga", 0.3327, 0.0001, 0.5698], ["Ga", 0.1668, 0.1669, 0.5696], ["Ga", 0.3324, 0.4995, 0.5694], ["Ga", 0.4995, 0.834, 0.569], ["Ga", 0.5001, 0.3334, 0.5697], ["Ga", 0.6654, 0.6661, 0.569], ["Ga", 0.8332, 0.0002, 0.569], ["Ga", 0.6662, 0.1657, 0.57], ["Ga", 0.8321, 0.499, 0.5692], ["Ga", 0.9998, 0.8332, 0.5688], ["Ga", 0.9995, 0.3322, 0.5693], ["N", 0.0, 0.5, 0.5548], ["N", 0.1667, 0.8333, 0.5548], ["N", 0.0, 0.0, 0.5548], ["N", 0.1667, 0.3333, 0.5548], ["N", 0.3333, 0.6667, 0.5548], ["N", 0.3333, 0.1667, 0.5548], ["N", 0.5, 0.5, 0.5548], ["N", 0.6667, 0.8333, 0.5548], ["N", 0.5, 0.0, 0.5548], ["N", 0.6667, 0.3333, 0.5548], ["N", 0.8333, 0.6667, 0.5548], ["N", 0.8333, 0.1667, 0.5548], ["Ga", 0.0, 0.5, 0.5111], ["Ga", 0.1667, 0.8333, 0.5111], ["Ga", 0.0, 0.0, 0.5111], ["Ga", 0.1667, 0.3333, 0.5111], ["Ga", 0.3333, 0.6667, 0.5111], ["Ga", 0.3333, 0.1667, 0.5111], ["Ga", 0.5, 0.5, 0.5111], ["Ga", 0.6667, 0.8333, 0.5111], ["Ga", 0.5, 0.0, 0.5111], ["Ga", 0.6667, 0.3333, 0.5111], ["Ga", 0.8333, 0.6667, 0.5111], ["Ga", 0.8333, 0.1667, 0.5111], ["N", 0.1667, 0.6667, 0.4968], ["N", 0.3333, 1.0, 0.4968], ["N", 0.1667, 0.1667, 0.4968], ["N", 0.3333, 0.5, 0.4968], ["N", 0.5, 0.8333, 0.4968], ["N", 0.5, 0.3333, 0.4968], ["N", 0.6667, 0.6667, 0.4968], ["N", 0.8333, 1.0, 0.4968], ["N", 0.6667, 0.1667, 0.4968], ["N", 0.8333, 0.5, 0.4968], ["N", 0.0, 0.8333, 0.4968], ["N", 1.0, 0.3333, 0.4968], ["Ga", 0.1667, 0.6667, 0.453], ["Ga", 0.3333, 1.0, 0.453], ["Ga", 0.1667, 0.1667, 0.453], ["Ga", 0.3333, 0.5, 0.453], ["Ga", 0.5, 0.8333, 0.453], ["Ga", 0.5, 0.3333, 0.453], ["Ga", 0.6667, 0.6667, 0.453], ["Ga", 0.8333, 1.0, 0.453], ["Ga", 0.6667, 0.1667, 0.453], ["Ga", 0.8333, 0.5, 0.453], ["Ga", 0.0, 0.8333, 0.453], ["Ga", 1.0, 0.3333, 0.453], ["N", 0.0, 0.5, 0.4387], ["N", 0.1667, 0.8333, 0.4387], ["N", 0.0, 0.0, 0.4387], ["N", 0.1667, 0.3333, 0.4387], ["N", 0.3333, 0.6667, 0.4387], ["N", 0.3333, 0.1667, 0.4387], ["N", 0.5, 0.5, 0.4387], ["N", 0.6667, 0.8333, 0.4387], ["N", 0.5, 0.0, 0.4387], ["N", 0.6667, 0.3333, 0.4387], ["N", 0.8333, 0.6667, 0.4387], ["N", 0.8333, 0.1667, 0.4387], ["Ga", 0.0, 0.5, 0.395], ["Ga", 0.1667, 0.8333, 0.395], ["Ga", 0.0, 0.0, 0.395], ["Ga", 0.1667, 0.3333, 0.395], ["Ga", 0.3333, 0.6667, 0.395], ["Ga", 0.3333, 0.1667, 0.395], ["Ga", 0.5, 0.5, 0.395], ["Ga", 0.6667, 0.8333, 0.395], ["Ga", 0.5, 0.0, 0.395], ["Ga", 0.6667, 0.3333, 0.395], ["Ga", 0.8333, 0.6667, 0.395], ["Ga", 0.8333, 0.1667, 0.395], ["N", 0.1667, 0.6667, 0.3807], ["N", 0.3333, 1.0, 0.3807], ["N", 0.1667, 0.1667, 0.3807], ["N", 0.3333, 0.5, 0.3807], ["N", 0.5, 0.8333, 0.3807], ["N", 0.5, 0.3333, 0.3807], ["N", 0.6667, 0.6667, 0.3807], ["N", 0.8333, 1.0, 0.3807], ["N", 0.6667, 0.1667, 0.3807], ["N", 0.8333, 0.5, 0.3807], ["N", 0.0, 0.8333, 0.3807], ["N", 1.0, 0.3333, 0.3807], ["H", 0.3333, 1.0, 0.3579], ["H", 0.1667, 0.1667, 0.3579], ["H", 0.3333, 0.5, 0.3579], ["H", 0.5, 0.8333, 0.3579], ["H", 0.6667, 0.6667, 0.3579], ["H", 0.6667, 0.1667, 0.3579], ["H", 0.8333, 0.5, 0.3579], ["H", 0.0, 0.8333, 0.3579], ["H", 1.0, 0.3333, 0.3579], ["Ga", 0.0057, 0.4976, 0.0014], ["Ga", 0.176, 0.8359, 0.9986], ["Ga", 0.0082, 0.0018, 0.9991], ["Ga", 0.1703, 0.3329, 0.9978], ["Ga", 0.3374, 0.6653, 0.9995], ["Ga", 0.3398, 0.1672, 1.0], ["Ga", 0.5048, 0.504, 0.9983], ["Ga", 0.672, 0.8341, 0.0001], ["Ga", 0.5071, 0.0036, 0.0035], ["Ga", 0.6729, 0.3368, 0.0012], ["Ga", 0.8369, 0.6722, 0.0027], ["Ga", 0.8408, 0.1682, 0.0016], ["N", 0.1708, 0.667, 0.0137], ["N", 0.3386, 0.0025, 0.0151], ["N", 0.1741, 0.1699, 0.0138], ["N", 0.3363, 0.4971, 0.0138], ["N", 0.5043, 0.8333, 0.0143], ["N", 0.5048, 0.3367, 0.0137], ["N", 0.6678, 0.6677, 0.0149], ["N", 0.8396, 0.9995, 0.0143], ["N", 0.6754, 0.1723, 0.0155], ["N", 0.8405, 0.5043, 0.0147], ["N", 0.0089, 0.8359, 0.014], ["N", 0.007, 0.3331, 0.0149], ["Ga", 0.1675, 0.6673, 0.0576], ["Ga", 0.3332, 0.0004, 0.0584], ["Ga", 0.1678, 0.1677, 0.0574], ["Ga", 0.3334, 0.4988, 0.0574], ["Ga", 0.5003, 0.8323, 0.0581], ["Ga", 0.5001, 0.334, 0.0576], ["Ga", 0.6658, 0.6663, 0.0583], ["Ga", 0.8345, 0.9996, 0.0579], ["Ga", 0.6683, 0.168, 0.0588], ["Ga", 0.8345, 0.5005, 0.0583], ["Ga", 0.0022, 0.8345, 0.0578], ["Ga", 0.0016, 0.3333, 0.0583], ["N", 0.0, 0.5, 0.0724], ["N", 0.1667, 0.8333, 0.0724], ["N", 0.0, 0.0, 0.0724], ["N", 0.1667, 0.3333, 0.0724], ["N", 0.3333, 0.6667, 0.0724], ["N", 0.3333, 0.1667, 0.0724], ["N", 0.5, 0.5, 0.0724], ["N", 0.6667, 0.8333, 0.0724], ["N", 0.5, 0.0, 0.0724], ["N", 0.6667, 0.3333, 0.0724], ["N", 0.8333, 0.6667, 0.0724], ["N", 0.8333, 0.1667, 0.0724], ["Ga", 0.0, 0.5, 0.1161], ["Ga", 0.1667, 0.8333, 0.1161], ["Ga", 0.0, 0.0, 0.1161], ["Ga", 0.1667, 0.3333, 0.1161], ["Ga", 0.3333, 0.6667, 0.1161], ["Ga", 0.3333, 0.1667, 0.1161], ["Ga", 0.5, 0.5, 0.1161], ["Ga", 0.6667, 0.8333, 0.1161], ["Ga", 0.5, 0.0, 0.1161], ["Ga", 0.6667, 0.3333, 0.1161], ["Ga", 0.8333, 0.6667, 0.1161], ["Ga", 0.8333, 0.1667, 0.1161], ["N", 0.1667, 0.6667, 0.1304], ["N", 0.3333, 1.0, 0.1304], ["N", 0.1667, 0.1667, 0.1304], ["N", 0.3333, 0.5, 0.1304], ["N", 0.5, 0.8333, 0.1304], ["N", 0.5, 0.3333, 0.1304], ["N", 0.6667, 0.6667, 0.1304], ["N", 0.8333, 1.0, 0.1304], ["N", 0.6667, 0.1667, 0.1304], ["N", 0.8333, 0.5, 0.1304], ["N", 0.0, 0.8333, 0.1304], ["N", 1.0, 0.3333, 0.1304], ["Ga", 0.1667, 0.6667, 0.1742], ["Ga", 0.3333, 1.0, 0.1742], ["Ga", 0.1667, 0.1667, 0.1742], ["Ga", 0.3333, 0.5, 0.1742], ["Ga", 0.5, 0.8333, 0.1742], ["Ga", 0.5, 0.3333, 0.1742], ["Ga", 0.6667, 0.6667, 0.1742], ["Ga", 0.8333, 1.0, 0.1742], ["Ga", 0.6667, 0.1667, 0.1742], ["Ga", 0.8333, 0.5, 0.1742], ["Ga", 0.0, 0.8333, 0.1742], ["Ga", 1.0, 0.3333, 0.1742], ["N", 0.0, 0.5, 0.1885], ["N", 0.1667, 0.8333, 0.1885], ["N", 0.0, 0.0, 0.1885], ["N", 0.1667, 0.3333, 0.1885], ["N", 0.3333, 0.6667, 0.1885], ["N", 0.3333, 0.1667, 0.1885], ["N", 0.5, 0.5, 0.1885], ["N", 0.6667, 0.8333, 0.1885], ["N", 0.5, 0.0, 0.1885], ["N", 0.6667, 0.3333, 0.1885], ["N", 0.8333, 0.6667, 0.1885], ["N", 0.8333, 0.1667, 0.1885], ["Ga", 0.0, 0.5, 0.2322], ["Ga", 0.1667, 0.8333, 0.2322], ["Ga", 0.0, 0.0, 0.2322], ["Ga", 0.1667, 0.3333, 0.2322], ["Ga", 0.3333, 0.6667, 0.2322], ["Ga", 0.3333, 0.1667, 0.2322], ["Ga", 0.5, 0.5, 0.2322], ["Ga", 0.6667, 0.8333, 0.2322], ["Ga", 0.5, 0.0, 0.2322], ["Ga", 0.6667, 0.3333, 0.2322], ["Ga", 0.8333, 0.6667, 0.2322], ["Ga", 0.8333, 0.1667, 0.2322], ["N", 0.1667, 0.6667, 0.2465], ["N", 0.3333, 1.0, 0.2465], ["N", 0.1667, 0.1667, 0.2465], ["N", 0.3333, 0.5, 0.2465], ["N", 0.5, 0.8333, 0.2465], ["N", 0.5, 0.3333, 0.2465], ["N", 0.6667, 0.6667, 0.2465], ["N", 0.8333, 1.0, 0.2465], ["N", 0.6667, 0.1667, 0.2465], ["N", 0.8333, 0.5, 0.2465], ["N", 0.0, 0.8333, 0.2465], ["N", 1.0, 0.3333, 0.2465], ["H", 0.3333, 1.0, 0.2693], ["H", 0.1667, 0.1667, 0.2693], ["H", 0.3333, 0.5, 0.2693], ["H", 0.5, 0.8333, 0.2693], ["H", 0.6667, 0.6667, 0.2693], ["H", 0.6667, 0.1667, 0.2693], ["H", 0.8333, 0.5, 0.2693], ["H", 0.0, 0.8333, 0.2693], ["H", 1.0, 0.3333, 0.2693], ["O", 0.3402, 0.6397, 0.9599], ["O", 0.0212, 0.551, 0.8399], ["Zr", 0.3451, 0.5316, 0.9267], ["Hf", 0.9517, 0.6242, 0.6883], ["O", 0.1145, 0.7441, 0.8775], ["O", 0.329, 0.4251, 0.78], ["Zr", 0.0042, 0.6189, 0.7587], ["O", 0.0535, 0.0359, 0.7831], ["Zr", 0.8635, 0.0739, 0.8731], ["Zr", 0.9796, 0.3193, 0.6967], ["Zr", 0.1676, 0.1487, 0.9292], ["O", 0.4739, 0.3075, 0.7197], ["Zr", 0.0292, 0.1877, 0.7602], ["O", 0.1566, 0.5919, 0.7787], ["O", 0.2674, 0.9438, 0.8184], ["O", 0.0471, 0.02, 0.9593], ["O", 0.8283, 0.6796, 0.9612], ["O", 0.4893, 0.9558, 0.7928], ["O", 0.2284, 0.8581, 0.9588], ["O", 0.5482, 0.2071, 0.9078], ["O", 0.5026, 0.9452, 0.9083], ["Zr", 0.1804, 0.5851, 0.8697], ["O", 0.6507, 0.0129, 0.8565], ["O", 0.5369, 0.6461, 0.9024], ["Hf", 0.4495, 0.3495, 0.7613], ["Zr", 0.4299, 0.5597, 0.8183], ["Zr", 0.4686, 0.1187, 0.8068], ["O", 0.8572, 0.4497, 0.7861], ["O", 0.0203, 0.3057, 0.7923], ["O", 0.5951, 0.3027, 0.7817], ["O", 0.8904, 0.3777, 0.7307], ["O", 0.9896, 0.9849, 0.6672], ["O", 0.362, 0.1684, 0.9573], ["Zr", 0.6807, 0.9612, 0.8064], ["Zr", 0.6764, 0.0076, 0.9365], ["Zr", 0.2966, 0.8153, 0.6964], ["O", 0.5285, 0.4502, 0.8223], ["O", 0.4669, 0.505, 0.6688], ["O", 0.9025, 0.7081, 0.7843], ["Zr", 0.8464, 0.9641, 0.6936], ["O", 0.7052, 0.1835, 0.8116], ["Hf", 0.5048, 0.6795, 0.6928], ["O", 0.8891, 0.7354, 0.9042], ["O", 0.8442, 0.1639, 0.9602], ["O", 0.3936, 0.7338, 0.7235], ["O", 0.7814, 0.1714, 0.9063], ["O", 0.8485, 0.1487, 0.6695], ["O", 0.9643, 0.9071, 0.73], ["Zr", 0.5197, 0.805, 0.8764], ["O", 0.1499, 0.4432, 0.9044], ["O", 0.453, 0.9843, 0.67], ["O", 0.3382, 0.6859, 0.8992], ["Zr", 0.9359, 0.8819, 0.8135], ["O", 0.1315, 0.7815, 0.6678], ["O", 0.6296, 0.5464, 0.7683], ["O", 0.5156, 0.5154, 0.9562], ["O", 0.9706, 0.4699, 0.6682], ["O", 0.859, 0.6176, 0.728], ["Zr", 0.3732, 0.9965, 0.9334], ["O", 0.0149, 0.156, 0.9055], ["Zr", 0.2212, 0.9405, 0.8622], ["O", 0.1351, 0.3836, 0.7307], ["O", 0.979, 0.4652, 0.9598], ["O", 0.6617, 0.839, 0.6669], ["O", 0.9223, 0.1364, 0.7208], ["Zr", 0.895, 0.6072, 0.8716], ["Zr", 0.7816, 0.7363, 0.7494], ["O", 0.7307, 0.9018, 0.9008], ["O", 0.6475, 0.297, 0.6688], ["O", 0.9006, 0.2607, 0.8588], ["O", 0.682, 0.7873, 0.7194], ["Zr", 0.174, 0.9978, 0.748], ["Zr", 0.3105, 0.328, 0.6964], ["O", 0.923, 0.4749, 0.9031], ["O", 0.352, 0.6923, 0.6679], ["O", 0.3329, 0.7696, 0.8454], ["O", 0.2072, 0.1969, 0.7343], ["Zr", 0.2939, 0.7828, 0.8006], ["O", 0.3396, 0.1435, 0.7767], ["O", 0.1638, 0.824, 0.7686], ["O", 0.0599, 0.9548, 0.8509], ["O", 0.2458, 0.0343, 0.9047], ["O", 0.8604, 0.0053, 0.8311], ["O", 0.2705, 0.4981, 0.8452], ["O", 0.5352, 0.0277, 0.9627], ["O", 0.69, 0.5056, 0.9108], ["Zr", 0.6564, 0.2048, 0.8706], ["O", 0.4619, 0.1238, 0.8519], ["O", 0.1162, 0.6634, 0.7186], ["O", 0.6042, 0.1448, 0.7296], ["O", 0.7569, 0.8365, 0.7872], ["O", 0.7931, 0.0878, 0.7706], ["Zr", 0.7429, 0.2426, 0.7596], ["O", 0.3422, 0.3375, 0.9141], ["Zr", 0.9175, 0.3587, 0.8205], ["Zr", 0.5173, 0.3483, 0.93], ["Zr", 0.9778, 0.3201, 0.9277], ["O", 0.342, 0.1947, 0.6699], ["O", 0.1554, 0.3342, 0.6707], ["Zr", 0.853, 0.5324, 0.9399], ["O", 0.4165, 0.6929, 0.7871], ["O", 0.6867, 0.8451, 0.958], ["O", 0.3047, 0.9865, 0.7169], ["O", 0.7473, 0.4006, 0.8485], ["O", 0.684, 0.3707, 0.9601], ["O", 0.8245, 0.6778, 0.8379], ["O", 0.4182, 0.5086, 0.7239], ["Hf", 0.5003, 0.1653, 0.6951], ["Zr", 0.2937, 0.5562, 0.752], ["O", 0.5738, 0.7546, 0.8367], ["Zr", 0.7206, 0.5131, 0.8068], ["Zr", 0.7189, 0.7184, 0.925], ["O", 0.8254, 0.6636, 0.6664], ["O", 0.1558, 0.323, 0.9554]]}, "structure_after_r2scan": {"lattice_angstrom": [[9.567, 5.524, 0.0], [-9.567, 5.524, 0.0], [0.0, 0.0, 44.734]], "sites_fractional": [["Ga", 0.9926, 0.493, 0.6258], ["Ga", 0.1564, 0.8261, 0.6269], ["Ga", 0.9962, 0.9961, 0.6264], ["Ga", 0.1602, 0.3311, 0.6281], ["Ga", 0.3299, 0.6659, 0.6266], ["Ga", 0.3293, 0.167, 0.6279], ["Ga", 0.494, 0.4981, 0.6275], ["Ga", 0.6623, 0.8331, 0.6255], ["Ga", 0.4921, 0.9956, 0.6288], ["Ga", 0.6621, 0.3285, 0.6286], ["Ga", 0.8257, 0.6642, 0.6258], ["Ga", 0.8278, 0.1595, 0.6282], ["N", 0.161, 0.6613, 0.6128], ["N", 0.3251, 0.9969, 0.6141], ["N", 0.1632, 0.1663, 0.6135], ["N", 0.3264, 0.4972, 0.6131], ["N", 0.4951, 0.8335, 0.6124], ["N", 0.4971, 0.3329, 0.6134], ["N", 0.6589, 0.6638, 0.6125], ["N", 0.8304, 0.9972, 0.6121], ["N", 0.6612, 0.1601, 0.6139], ["N", 0.8269, 0.4952, 0.6127], ["N", 0.995, 0.8298, 0.612], ["N", 0.994, 0.3275, 0.613], ["Ga", 0.1662, 0.666, 0.5692], ["Ga", 0.3325, 0.9998, 0.5699], ["Ga", 0.1666, 0.167, 0.5696], ["Ga", 0.3323, 0.4995, 0.5695], ["Ga", 0.4995, 0.8341, 0.5691], ["Ga", 0.5001, 0.3336, 0.5697], ["Ga", 0.6654, 0.6661, 0.569], ["Ga", 0.8332, 0.0001, 0.569], ["Ga", 0.666, 0.1656, 0.57], ["Ga", 0.832, 0.4989, 0.5693], ["Ga", 0.9997, 0.8331, 0.5689], ["Ga", 0.9994, 0.3321, 0.5694], ["N", 0.0, 0.5, 0.5548], ["N", 0.1667, 0.8333, 0.5548], ["N", 0.0, 0.0, 0.5548], ["N", 0.1667, 0.3333, 0.5548], ["N", 0.3333, 0.6667, 0.5548], ["N", 0.3333, 0.1667, 0.5548], ["N", 0.5, 0.5, 0.5548], ["N", 0.6667, 0.8333, 0.5548], ["N", 0.5, 0.0, 0.5548], ["N", 0.6667, 0.3333, 0.5548], ["N", 0.8333, 0.6667, 0.5548], ["N", 0.8333, 0.1667, 0.5548], ["Ga", 0.0, 0.5, 0.5111], ["Ga", 0.1667, 0.8333, 0.5111], ["Ga", 0.0, 0.0, 0.5111], ["Ga", 0.1667, 0.3333, 0.5111], ["Ga", 0.3333, 0.6667, 0.5111], ["Ga", 0.3333, 0.1667, 0.5111], ["Ga", 0.5, 0.5, 0.5111], ["Ga", 0.6667, 0.8333, 0.5111], ["Ga", 0.5, 0.0, 0.5111], ["Ga", 0.6667, 0.3333, 0.5111], ["Ga", 0.8333, 0.6667, 0.5111], ["Ga", 0.8333, 0.1667, 0.5111], ["N", 0.1667, 0.6667, 0.4968], ["N", 0.3333, 1.0, 0.4968], ["N", 0.1667, 0.1667, 0.4968], ["N", 0.3333, 0.5, 0.4968], ["N", 0.5, 0.8333, 0.4968], ["N", 0.5, 0.3333, 0.4968], ["N", 0.6667, 0.6667, 0.4968], ["N", 0.8333, 1.0, 0.4968], ["N", 0.6667, 0.1667, 0.4968], ["N", 0.8333, 0.5, 0.4968], ["N", 0.0, 0.8333, 0.4968], ["N", 1.0, 0.3333, 0.4968], ["Ga", 0.1667, 0.6667, 0.453], ["Ga", 0.3333, 1.0, 0.453], ["Ga", 0.1667, 0.1667, 0.453], ["Ga", 0.3333, 0.5, 0.453], ["Ga", 0.5, 0.8333, 0.453], ["Ga", 0.5, 0.3333, 0.453], ["Ga", 0.6667, 0.6667, 0.453], ["Ga", 0.8333, 1.0, 0.453], ["Ga", 0.6667, 0.1667, 0.453], ["Ga", 0.8333, 0.5, 0.453], ["Ga", 0.0, 0.8333, 0.453], ["Ga", 1.0, 0.3333, 0.453], ["N", 0.0, 0.5, 0.4387], ["N", 0.1667, 0.8333, 0.4387], ["N", 0.0, 0.0, 0.4387], ["N", 0.1667, 0.3333, 0.4387], ["N", 0.3333, 0.6667, 0.4387], ["N", 0.3333, 0.1667, 0.4387], ["N", 0.5, 0.5, 0.4387], ["N", 0.6667, 0.8333, 0.4387], ["N", 0.5, 0.0, 0.4387], ["N", 0.6667, 0.3333, 0.4387], ["N", 0.8333, 0.6667, 0.4387], ["N", 0.8333, 0.1667, 0.4387], ["Ga", 0.0, 0.5, 0.395], ["Ga", 0.1667, 0.8333, 0.395], ["Ga", 0.0, 0.0, 0.395], ["Ga", 0.1667, 0.3333, 0.395], ["Ga", 0.3333, 0.6667, 0.395], ["Ga", 0.3333, 0.1667, 0.395], ["Ga", 0.5, 0.5, 0.395], ["Ga", 0.6667, 0.8333, 0.395], ["Ga", 0.5, 0.0, 0.395], ["Ga", 0.6667, 0.3333, 0.395], ["Ga", 0.8333, 0.6667, 0.395], ["Ga", 0.8333, 0.1667, 0.395], ["N", 0.1667, 0.6667, 0.3807], ["N", 0.3333, 1.0, 0.3807], ["N", 0.1667, 0.1667, 0.3807], ["N", 0.3333, 0.5, 0.3807], ["N", 0.5, 0.8333, 0.3807], ["N", 0.5, 0.3333, 0.3807], ["N", 0.6667, 0.6667, 0.3807], ["N", 0.8333, 1.0, 0.3807], ["N", 0.6667, 0.1667, 0.3807], ["N", 0.8333, 0.5, 0.3807], ["N", 0.0, 0.8333, 0.3807], ["N", 1.0, 0.3333, 0.3807], ["H", 0.3333, 1.0, 0.3579], ["H", 0.1667, 0.1667, 0.3579], ["H", 0.3333, 0.5, 0.3579], ["H", 0.5, 0.8333, 0.3579], ["H", 0.6667, 0.6667, 0.3579], ["H", 0.6667, 0.1667, 0.3579], ["H", 0.8333, 0.5, 0.3579], ["H", 0.0, 0.8333, 0.3579], ["H", 1.0, 0.3333, 0.3579], ["Ga", 0.0053, 0.4988, 0.0014], ["Ga", 0.1755, 0.8372, 0.9986], ["Ga", 0.0085, 0.004, 0.9987], ["Ga", 0.1698, 0.3345, 0.9976], ["Ga", 0.337, 0.6668, 0.9995], ["Ga", 0.3394, 0.1695, 0.9997], ["Ga", 0.5042, 0.5059, 0.998], ["Ga", 0.6716, 0.8364, 1.0], ["Ga", 0.5065, 0.0053, 0.0035], ["Ga", 0.6717, 0.3378, 0.0012], ["Ga", 0.8375, 0.6748, 0.0019], ["Ga", 0.8402, 0.1692, 0.0015], ["N", 0.1705, 0.6684, 0.0137], ["N", 0.3384, 0.0046, 0.015], ["N", 0.1741, 0.1717, 0.0136], ["N", 0.336, 0.4987, 0.0137], ["N", 0.5041, 0.8351, 0.0143], ["N", 0.5041, 0.3383, 0.0136], ["N", 0.6683, 0.6697, 0.0145], ["N", 0.84, 0.0011, 0.0142], ["N", 0.6752, 0.1737, 0.0154], ["N", 0.8398, 0.506, 0.0144], ["N", 0.0088, 0.838, 0.0139], ["N", 0.0067, 0.3344, 0.0149], ["Ga", 0.1675, 0.6674, 0.0576], ["Ga", 0.3331, 0.0007, 0.0583], ["Ga", 0.1677, 0.168, 0.0573], ["Ga", 0.3333, 0.4989, 0.0573], ["Ga", 0.5003, 0.8326, 0.058], ["Ga", 0.4999, 0.3342, 0.0576], ["Ga", 0.6659, 0.6666, 0.058], ["Ga", 0.8345, 0.9997, 0.0578], ["Ga", 0.6682, 0.1682, 0.0587], ["Ga", 0.8344, 0.501, 0.0582], ["Ga", 0.002, 0.8348, 0.0576], ["Ga", 0.0017, 0.3335, 0.0582], ["N", 0.0, 0.5, 0.0724], ["N", 0.1667, 0.8333, 0.0724], ["N", 0.0, 0.0, 0.0724], ["N", 0.1667, 0.3333, 0.0724], ["N", 0.3333, 0.6667, 0.0724], ["N", 0.3333, 0.1667, 0.0724], ["N", 0.5, 0.5, 0.0724], ["N", 0.6667, 0.8333, 0.0724], ["N", 0.5, 0.0, 0.0724], ["N", 0.6667, 0.3333, 0.0724], ["N", 0.8333, 0.6667, 0.0724], ["N", 0.8333, 0.1667, 0.0724], ["Ga", 0.0, 0.5, 0.1161], ["Ga", 0.1667, 0.8333, 0.1161], ["Ga", 0.0, 0.0, 0.1161], ["Ga", 0.1667, 0.3333, 0.1161], ["Ga", 0.3333, 0.6667, 0.1161], ["Ga", 0.3333, 0.1667, 0.1161], ["Ga", 0.5, 0.5, 0.1161], ["Ga", 0.6667, 0.8333, 0.1161], ["Ga", 0.5, 0.0, 0.1161], ["Ga", 0.6667, 0.3333, 0.1161], ["Ga", 0.8333, 0.6667, 0.1161], ["Ga", 0.8333, 0.1667, 0.1161], ["N", 0.1667, 0.6667, 0.1304], ["N", 0.3333, 1.0, 0.1304], ["N", 0.1667, 0.1667, 0.1304], ["N", 0.3333, 0.5, 0.1304], ["N", 0.5, 0.8333, 0.1304], ["N", 0.5, 0.3333, 0.1304], ["N", 0.6667, 0.6667, 0.1304], ["N", 0.8333, 1.0, 0.1304], ["N", 0.6667, 0.1667, 0.1304], ["N", 0.8333, 0.5, 0.1304], ["N", 0.0, 0.8333, 0.1304], ["N", 1.0, 0.3333, 0.1304], ["Ga", 0.1667, 0.6667, 0.1742], ["Ga", 0.3333, 1.0, 0.1742], ["Ga", 0.1667, 0.1667, 0.1742], ["Ga", 0.3333, 0.5, 0.1742], ["Ga", 0.5, 0.8333, 0.1742], ["Ga", 0.5, 0.3333, 0.1742], ["Ga", 0.6667, 0.6667, 0.1742], ["Ga", 0.8333, 1.0, 0.1742], ["Ga", 0.6667, 0.1667, 0.1742], ["Ga", 0.8333, 0.5, 0.1742], ["Ga", 0.0, 0.8333, 0.1742], ["Ga", 1.0, 0.3333, 0.1742], ["N", 0.0, 0.5, 0.1885], ["N", 0.1667, 0.8333, 0.1885], ["N", 0.0, 0.0, 0.1885], ["N", 0.1667, 0.3333, 0.1885], ["N", 0.3333, 0.6667, 0.1885], ["N", 0.3333, 0.1667, 0.1885], ["N", 0.5, 0.5, 0.1885], ["N", 0.6667, 0.8333, 0.1885], ["N", 0.5, 0.0, 0.1885], ["N", 0.6667, 0.3333, 0.1885], ["N", 0.8333, 0.6667, 0.1885], ["N", 0.8333, 0.1667, 0.1885], ["Ga", 0.0, 0.5, 0.2322], ["Ga", 0.1667, 0.8333, 0.2322], ["Ga", 0.0, 0.0, 0.2322], ["Ga", 0.1667, 0.3333, 0.2322], ["Ga", 0.3333, 0.6667, 0.2322], ["Ga", 0.3333, 0.1667, 0.2322], ["Ga", 0.5, 0.5, 0.2322], ["Ga", 0.6667, 0.8333, 0.2322], ["Ga", 0.5, 0.0, 0.2322], ["Ga", 0.6667, 0.3333, 0.2322], ["Ga", 0.8333, 0.6667, 0.2322], ["Ga", 0.8333, 0.1667, 0.2322], ["N", 0.1667, 0.6667, 0.2465], ["N", 0.3333, 1.0, 0.2465], ["N", 0.1667, 0.1667, 0.2465], ["N", 0.3333, 0.5, 0.2465], ["N", 0.5, 0.8333, 0.2465], ["N", 0.5, 0.3333, 0.2465], ["N", 0.6667, 0.6667, 0.2465], ["N", 0.8333, 1.0, 0.2465], ["N", 0.6667, 0.1667, 0.2465], ["N", 0.8333, 0.5, 0.2465], ["N", 0.0, 0.8333, 0.2465], ["N", 1.0, 0.3333, 0.2465], ["H", 0.3333, 1.0, 0.2693], ["H", 0.1667, 0.1667, 0.2693], ["H", 0.3333, 0.5, 0.2693], ["H", 0.5, 0.8333, 0.2693], ["H", 0.6667, 0.6667, 0.2693], ["H", 0.6667, 0.1667, 0.2693], ["H", 0.8333, 0.5, 0.2693], ["H", 0.0, 0.8333, 0.2693], ["H", 1.0, 0.3333, 0.2693], ["O", 0.3386, 0.6431, 0.9598], ["O", 0.0187, 0.5629, 0.8398], ["Zr", 0.3434, 0.5342, 0.9267], ["Hf", 0.9476, 0.6195, 0.689], ["O", 0.106, 0.745, 0.8808], ["O", 0.3255, 0.4293, 0.7799], ["Zr", 0.0021, 0.6262, 0.7592], ["O", 0.0516, 0.0399, 0.7831], ["Zr", 0.8588, 0.0783, 0.8733], ["Zr", 0.976, 0.3181, 0.6967], ["Zr", 0.166, 0.1492, 0.9283], ["O", 0.4735, 0.3118, 0.719], ["Zr", 0.0244, 0.191, 0.7608], ["O", 0.1508, 0.5954, 0.7795], ["O", 0.268, 0.9537, 0.8167], ["O", 0.0462, 0.0225, 0.9588], ["O", 0.8333, 0.6828, 0.9603], ["O", 0.488, 0.9572, 0.7935], ["O", 0.2229, 0.8583, 0.9588], ["O", 0.5502, 0.2171, 0.9068], ["O", 0.4971, 0.9509, 0.9082], ["Zr", 0.1683, 0.5916, 0.8722], ["O", 0.6495, 0.0186, 0.8563], ["O", 0.5338, 0.6487, 0.9022], ["Hf", 0.4465, 0.3554, 0.7604], ["Zr", 0.4213, 0.5625, 0.8182], ["Zr", 0.4677, 0.1228, 0.8061], ["O", 0.8538, 0.4544, 0.7856], ["O", 0.0194, 0.3108, 0.7931], ["O", 0.5917, 0.3084, 0.7812], ["O", 0.8789, 0.3778, 0.7287], ["O", 0.9856, 0.9826, 0.667], ["O", 0.3596, 0.1717, 0.957], ["Zr", 0.6812, 0.9688, 0.8066], ["Zr", 0.6729, 0.0118, 0.9365], ["Zr", 0.2928, 0.8156, 0.6964], ["O", 0.524, 0.4569, 0.8225], ["O", 0.4652, 0.5062, 0.6686], ["O", 0.8999, 0.7133, 0.7847], ["Zr", 0.8445, 0.9643, 0.6938], ["O", 0.7041, 0.1906, 0.8113], ["Hf", 0.5019, 0.6797, 0.6931], ["O", 0.8781, 0.7549, 0.9008], ["O", 0.8416, 0.1647, 0.9603], ["O", 0.3905, 0.7347, 0.7234], ["O", 0.7796, 0.1763, 0.9065], ["O", 0.8464, 0.1479, 0.6693], ["O", 0.9605, 0.9126, 0.7301], ["Zr", 0.5152, 0.8102, 0.8768], ["O", 0.1477, 0.4448, 0.9046], ["O", 0.4512, 0.9848, 0.67], ["O", 0.3348, 0.6888, 0.8995], ["Zr", 0.937, 0.8863, 0.8141], ["O", 0.127, 0.777, 0.6678], ["O", 0.6262, 0.5514, 0.768], ["O", 0.5143, 0.5181, 0.956], ["O", 0.9692, 0.4686, 0.6678], ["O", 0.8586, 0.6243, 0.7284], ["Zr", 0.3675, 0.9973, 0.9338], ["O", 0.0126, 0.1584, 0.9052], ["Zr", 0.2312, 0.9369, 0.8617], ["O", 0.1248, 0.3861, 0.7319], ["O", 0.9782, 0.4656, 0.96], ["O", 0.6594, 0.837, 0.6667], ["O", 0.9207, 0.1378, 0.7206], ["Zr", 0.8894, 0.6182, 0.872], ["Zr", 0.7801, 0.7428, 0.7501], ["O", 0.7217, 0.9068, 0.9009], ["O", 0.6442, 0.2948, 0.6686], ["O", 0.8951, 0.2647, 0.8582], ["O", 0.6788, 0.7877, 0.7193], ["Zr", 0.1735, 0.0044, 0.748], ["Zr", 0.31, 0.3282, 0.6957], ["O", 0.9231, 0.4809, 0.9029], ["O", 0.3502, 0.6933, 0.6678], ["O", 0.32, 0.7915, 0.848], ["O", 0.2054, 0.2018, 0.7338], ["Zr", 0.2886, 0.7864, 0.8013], ["O", 0.3392, 0.1483, 0.7752], ["O", 0.1632, 0.829, 0.7685], ["O", 0.065, 0.9453, 0.8497], ["O", 0.2462, 0.0366, 0.904], ["O", 0.8603, 0.0068, 0.8321], ["O", 0.261, 0.5174, 0.8439], ["O", 0.5315, 0.0304, 0.9627], ["O", 0.6933, 0.513, 0.9111], ["Zr", 0.6576, 0.2125, 0.8699], ["O", 0.4627, 0.1265, 0.8513], ["O", 0.1141, 0.663, 0.719], ["O", 0.5966, 0.1434, 0.7304], ["O", 0.7528, 0.8422, 0.7874], ["O", 0.7941, 0.0963, 0.7707], ["Zr", 0.739, 0.2482, 0.7593], ["O", 0.3402, 0.3402, 0.9137], ["Zr", 0.9194, 0.3702, 0.8203], ["Zr", 0.5162, 0.3517, 0.9295], ["Zr", 0.9772, 0.3207, 0.9279], ["O", 0.3404, 0.1946, 0.6694], ["O", 0.1537, 0.3342, 0.6707], ["Zr", 0.8494, 0.528, 0.9405], ["O", 0.4079, 0.6945, 0.787], ["O", 0.6836, 0.8493, 0.9581], ["O", 0.2995, 0.9879, 0.7162], ["O", 0.745, 0.4081, 0.8482], ["O", 0.6794, 0.3685, 0.9601], ["O", 0.8172, 0.6812, 0.8375], ["O", 0.4095, 0.5073, 0.7238], ["Hf", 0.4972, 0.1654, 0.6951], ["Zr", 0.2867, 0.559, 0.7521], ["O", 0.5596, 0.7598, 0.8365], ["Zr", 0.7151, 0.5167, 0.807], ["Zr", 0.7158, 0.7229, 0.9249], ["O", 0.8233, 0.6574, 0.6662], ["O", 0.1545, 0.325, 0.9553]]}, "definitions": "The barrier for holes is the channel's valence edge less the insulator's, and that for electrons is the insulator's conduction edge less the channel's. By our own rule, the glass's valence edge passes over one filled level for every 20 anions, which in oxides usually puts it 0.2 to 0.7 eV under the highest, and with nitrogen can put it further. Its conduction edge passes over up to as many empty levels that are spread over fewer than ten atoms.", "notes_on_the_results": {"known_limit": "Against 12 measured cases on GaN and SiC, ten of this method's conduction edges were within about 0.8 eV, as often high as low. MgO's was about 3 eV too low, and that of an oxide of Al and Ti 1.5 eV too high. So a change in the barrier for electrons between insulators was no better than predicting none. "}, "run_times": ["r²SCAN and HSE06 on the channel's crystal (4 atoms): 11 s on 16 vCPUs (Intel Xeon).", "melt, quench and vibrations of the glass with PET-MAD, 6 runs (99 atoms): 2,124 to 2,845 s each on 4 vCPUs (AMD EPYC).", "r²SCAN relaxation of the glass in the DFT code, 6 runs (99 atoms): 138 to 307 s each on 16 vCPUs (AMD EPYC).", "levels of the glass in the DFT code, once with HSE06 and twice with dielectric-dependent PBE0, 6 runs (99 atoms): 221 to 571 s each on 16 vCPUs (AMD EPYC, Intel Xeon).", "melt and quench of the insulator on the channel with PET-MAD, 10 runs (282 atoms): 1,167 to 2,170 s each on 16 vCPUs (AMD EPYC, Intel Xeon).", "r²SCAN relaxation of the stack in the DFT code, 10 runs (372 atoms): 311 to 715 s each on 16 vCPUs (AMD EPYC, Intel Xeon)."]}